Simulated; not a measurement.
{"material": "amorphous SiO₂/largely crystalline HfO₂ with an oxide layer of 75% Tm and 25% C", "family": "dipole layers between amorphous silica and largely crystalline hafnia", "design": {"dopant": "Tm", "codopant": "C", "share": 25}, "added_cations_1e14_per_cm2": {"C": 1.81, "Tm": 5.44}, "method": "Learned potentials made this structure. NEP89 quenched the two films, and PET-MAD relaxed them, and then, with every mass set to 25 u, melted the middle of the stack at 5000 K, held it at 3200 K for 4.5 ps, cooled it to 1400 K in 9 ps and then to 100 K, and relaxed it. r²SCAN in our DFT code at 500 eV (PAW, Γ point, dipole correction) then relaxed it for up to 12 steps, towards 0.12 eV/Å. Atoms tagged 0 stayed where the potentials put them, and those tagged 2 moved as one body. The undoped stacks' and crystalline oxides' values were calculated beforehand in our DFT code, with the same PAW files. A threshold shift is the vacuum step of a blank, which is the same stack with a layer of HfO₂, less this stack's. The learned potential is poor for open 4f shells, so it melted Lu in place of Tm, and only the DFT relaxation tells the two apart. There Tm is trivalent, with its 4f electrons held in the core, so their levels are left out of the gap. In trials with C alone, no chain of bonds joined the silica to the hafnia in 12 of 16 cells. The shift of such a cell is that of two separate faces with the oxide between them, and not of a bonded gate stack. About half of the carbon was free CO₂.", "check_against_measurements": "This method missed its check: for six elements, differences between mean shifts were 0.32 V off, where 0.25 was allowed and predicting no change gives 0.44. That supports a large change's direction, and not its size. The other quantities are unchecked. No measured shift was compared for C. No measured shift was compared for Tm.", "limits": "There is no silicon channel, gate metal or fixed charge, and the layer was put at the interface by hand. The potentials have no explicit long-range electrostatics. PET-MAD's energies favour large dipoles more than r²SCAN's do, so it probably exaggerates differences between layers. The slab's free faces can set its gap. The melt's height is fixed by an assumed volume for each oxide, which the added thickness mostly repeats.", "note": "This is one small glass. Its step scatters from glass to glass by 0.6 to 1.2 V, depending on the layer, so only the mean of many is a prediction. A state's shares are as our DFT code divides it among the atoms, and another division would give other shares.", "caution": "Some of these results are doubtful; see the notes after them.", "zero_of_the_shifts": "The blank only adds HfO₂ to HfO₂, which should shift nothing, yet its vacuum step lies 0.26 ± 0.05 V from that of the stack with no layer, for an unknown cause. So the zero of these shifts is unsure by about that much, and those from the blank were mostly more negative than the measured ones.", "threshold_shift_of_all_cells_V": {"mean": -0.318, "standard_error": 0.092, "cells": 124, "mean_from_the_stack_with_no_layer": -0.047}, "r2SCAN": {"vacuum_step_hafnia_less_silica_eV": -1.555, "slab_gap_eV": 4.097, "highest_filled_state_shares": {"Si": 0.0, "O": 0.93, "Hf": 0.07, "Tm": 0.0, "C": 0.0}, "lowest_empty_state_shares": {"Si": 0.0, "O": 0.39, "Hf": 0.6, "Tm": 0.01, "C": 0.0}, "threshold_shift_V": 0.151, "largest_force_left_eV_per_angstrom": 0.567, "dopants": {"C": {"effective_coordination_number": 2.87, "oxygen_bond_angstrom": 1.276, "share_of_its_oxygens_on_Si": 0.33, "share_of_its_oxygens_on_Hf": 0.67}, "Tm": {"effective_coordination_number": 5.42, "oxygen_bond_angstrom": 2.192, "share_of_its_oxygens_on_Si": 0.41, "share_of_its_oxygens_on_Hf": 0.7}}, "Si_O_Si_bridges": 41, "oxygens_on_one_Si": 14, "O_O_bonds": 0}, "structure_from_the_learned_potentials": {"cell_angstrom": [10.5, 10.5, 29.0], "elements": "Si O Si O O Si Si O Si O O O O Si O Si O O O O Si O Si O O Si Si Si O O O O Si O O Si O O O Si O O O Si O Si O O O O O O O Si Si O O O O O O O Si Si Si O Si O O Si O O O Hf O O O Hf Hf O Hf O O O O O O O O O O Hf O O O Hf O O O Hf O O O O O Hf O O O Hf O Hf O Hf Hf O Hf O O O O O Hf Hf O Hf Hf O O O Hf O Hf Hf O O Hf O O O Hf O Hf Hf O Tm Tm O O Tm O O O O O O O Tm Tm O C C O Tm O", "tags": "000011000110111111111010000111101010110101001101010011001110000000001100122111212212122122211111112122112221221221221211122211112212211221222111111111111111111111111", "positions_angstrom": [[4.75, 7.036, 8.483], [2.42, 5.132, 5.737], [0.911, 1.338, 6.002], [9.968, 1.146, 5.233], [7.744, 0.616, 12.103], [7.35, 5.683, 9.11], [4.015, 5.354, 6.114], [6.361, 6.863, 8.693], [9.177, 10.267, 5.666], [9.961, 8.062, 9.177], [2.996, 1.621, 11.501], [8.077, 5.046, 7.835], [2.876, 4.314, 13.036], [4.49, 1.507, 11.018], [6.759, 4.473, 9.993], [2.212, 4.446, 14.512], [2.674, 4.424, 10.304], [8.158, 9.121, 10.607], [4.6, 1.056, 9.443], [1.938, 8.591, 9.707], [1.437, 4.689, 9.252], [4.184, 5.686, 7.723], [2.963, 7.946, 10.819], [8.884, 2.545, 7.947], [4.571, 6.675, 5.326], [6.017, 2.934, 6.089], [1.333, 4.062, 6.33], [6.452, 0.084, 12.98], [2.445, 6.61, 11.711], [5.126, 0.402, 12.108], [3.324, 9.039, 11.864], [9.097, 10.41, 7.306], [3.029, 0.82, 19.19], [2.568, 8.235, 5.345], [7.229, 4.486, 12.556], [8.727, 3.839, 6.974], [1.128, 3.071, 14.458], [7.074, 0.932, 9.55], [7.56, 3.459, 5.885], [9.118, 7.827, 10.494], [10.188, 4.301, 6.337], [5.448, 2.773, 11.353], [1.618, 2.688, 5.496], [0.97, 7.788, 8.698], [1.464, 6.259, 8.786], [8.161, 0.249, 10.525], [4.386, 8.223, 7.422], [6.109, 0.438, 14.526], [6.209, 0.022, 7.341], [9.555, 0.758, 9.792], [0.701, 8.116, 7.164], [10.209, 9.089, 5.145], [0.048, 4.427, 10.005], [3.192, 5.129, 11.659], [6.171, 10.5, 5.711], [0.667, 1.459, 7.601], [8.293, 6.407, 10.238], [4.806, 5.267, 11.64], [4.175, 7.337, 9.93], [5.818, 1.536, 5.25], [7.659, 10.104, 5.136], [1.819, 3.884, 7.852], [4.148, 8.184, 5.8], [5.887, 1.155, 8.451], [1.2, 8.951, 5.859], [4.926, 4.071, 5.697], [9.696, 1.158, 8.192], [5.078, 9.391, 5.21], [7.123, 2.515, 18.195], [6.049, 4.251, 11.453], [1.77, 10.483, 5.871], [5.759, 2.565, 7.66], [4.4, 7.681, 19.214], [4.358, 2.493, 23.44], [0.358, 9.497, 21.852], [7.635, 7.176, 15.712], [5.634, 10.226, 17.655], [0.543, 9.712, 19.636], [7.024, 7.743, 22.337], [6.614, 8.895, 13.005], [4.361, 5.992, 23.439], [3.215, 0.744, 23.862], [7.727, 9.101, 18.697], [5.657, 7.742, 23.81], [6.797, 4.277, 20.249], [0.36, 5.995, 21.852], [5.608, 9.496, 21.853], [4.425, 4.086, 19.371], [0.405, 4.243, 23.807], [8.134, 2.493, 22.048], [8.136, 5.994, 22.047], [7.959, 4.664, 17.923], [9.098, 6.423, 18.11], [0.751, 1.271, 13.199], [0.39, 8.717, 17.91], [2.636, 7.831, 18.341], [6.139, 6.821, 13.547], [3.234, 0.62, 15.202], [8.464, 4.244, 23.86], [5.932, 9.334, 19.626], [5.606, 2.495, 21.853], [3.216, 7.744, 23.861], [6.678, 7.584, 20.308], [8.479, 10.109, 16.491], [0.355, 2.492, 21.849], [9.61, 2.492, 23.436], [3.214, 4.244, 23.864], [9.657, 0.626, 19.153], [5.656, 4.242, 23.809], [9.613, 9.493, 23.44], [9.336, 4.206, 19.353], [9.609, 5.992, 23.437], [0.408, 0.745, 23.809], [7.645, 5.601, 14.516], [1.773, 4.244, 22.336], [2.886, 9.494, 22.05], [1.216, 9.29, 15.867], [5.609, 5.993, 21.852], [5.098, 8.446, 14.62], [6.881, 0.678, 20.131], [6.322, 5.728, 18.017], [8.467, 0.746, 23.864], [4.36, 9.494, 23.438], [7.023, 0.744, 22.338], [1.843, 6.063, 18.11], [1.882, 2.0, 16.221], [4.812, 10.054, 15.839], [7.988, 4.348, 15.983], [2.884, 2.494, 22.051], [2.887, 5.993, 22.05], [5.778, 2.559, 19.729], [5.656, 0.745, 23.811], [1.773, 0.743, 22.335], [5.519, 5.928, 19.745], [3.089, 8.688, 16.553], [8.135, 9.494, 22.056], [1.775, 7.744, 22.335], [1.396, 7.828, 20.153], [8.466, 7.741, 23.863], [0.407, 7.745, 23.808], [7.022, 4.244, 22.335], [3.155, 1.778, 17.902], [7.911, 0.524, 18.061], [8.794, 8.119, 16.95], [9.349, 5.756, 13.659], [0.063, 2.617, 19.646], [0.485, 7.243, 13.626], [1.612, 5.875, 14.693], [1.662, 1.016, 20.157], [2.696, 0.152, 12.957], [2.511, 9.835, 18.829], [4.406, 0.868, 19.962], [10.28, 3.208, 12.654], [0.594, 0.586, 16.217], [10.253, 7.978, 15.529], [2.938, 3.865, 15.861], [1.492, 9.111, 13.947], [0.156, 5.909, 19.585], [2.648, 4.151, 18.223], [1.529, 4.209, 20.132], [5.944, 8.037, 13.743], [0.507, 2.475, 13.329], [0.915, 2.976, 17.671], [9.313, 4.907, 11.665], [10.001, 7.337, 11.726]]}, "structure_after_r2SCAN": {"cell_angstrom": [10.5, 10.5, 29.0], "elements": "Si O Si O O Si Si O Si O O O O Si O Si O O O O Si O Si O O Si Si Si O O O O Si O O Si O O O Si O O O Si O Si O O O O O O O Si Si O O O O O O O Si Si Si O Si O O Si O O O Hf O O O Hf Hf O Hf O O O O O O O O O O Hf O O O Hf O O O Hf O O O O O Hf O O O Hf O Hf O Hf Hf O Hf O O O O O Hf Hf O Hf Hf O O O Hf O Hf Hf O O Hf O O O Hf O Hf Hf O Tm Tm O O Tm O O O O O O O Tm Tm O C C O Tm O", "tags": "000011000110111111111010000111101010110101001101010011001110000000001100122111212212122122211111112122112221221221221211122211112212211221222111111111111111111111111", "positions_angstrom": [[4.75, 7.036, 8.483], [2.42, 5.132, 5.737], [0.911, 1.338, 6.002], [9.968, 1.146, 5.233], [7.771, 0.596, 12.036], [7.343, 5.68, 9.099], [4.015, 5.354, 6.114], [6.361, 6.863, 8.693], [9.177, 10.267, 5.666], [9.949, 8.03, 9.136], [2.98, 1.663, 11.429], [8.077, 5.046, 7.835], [2.818, 4.347, 12.98], [4.484, 1.542, 10.976], [6.736, 4.476, 9.97], [2.342, 4.673, 14.501], [2.73, 4.448, 10.262], [8.098, 9.115, 10.475], [4.599, 1.041, 9.425], [1.921, 8.608, 9.712], [1.477, 4.703, 9.232], [4.184, 5.686, 7.723], [2.967, 7.96, 10.796], [8.884, 2.545, 7.947], [4.571, 6.675, 5.326], [6.017, 2.934, 6.089], [1.333, 4.062, 6.33], [6.472, 0.051, 12.881], [2.424, 6.625, 11.676], [5.12, 0.436, 12.067], [3.368, 9.032, 11.843], [9.097, 10.41, 7.306], [3.304, 0.868, 18.892], [2.568, 8.235, 5.345], [7.276, 4.461, 12.515], [8.727, 3.839, 6.974], [0.98, 3.574, 14.591], [7.09, 0.982, 9.527], [7.56, 3.459, 5.885], [9.081, 7.838, 10.44], [10.188, 4.301, 6.337], [5.444, 2.794, 11.336], [1.618, 2.688, 5.496], [0.97, 7.788, 8.698], [1.498, 6.272, 8.775], [8.159, 0.238, 10.464], [4.386, 8.223, 7.422], [6.212, 0.369, 14.433], [6.209, 0.022, 7.341], [9.572, 0.746, 9.785], [0.701, 8.116, 7.164], [10.209, 9.089, 5.145], [0.093, 4.434, 9.983], [3.208, 5.154, 11.623], [6.171, 10.5, 5.711], [0.667, 1.459, 7.601], [8.294, 6.395, 10.222], [4.821, 5.284, 11.66], [4.171, 7.326, 9.925], [5.818, 1.536, 5.25], [7.659, 10.104, 5.136], [1.819, 3.884, 7.852], [4.148, 8.184, 5.8], [5.887, 1.155, 8.451], [1.2, 8.951, 5.859], [4.926, 4.071, 5.697], [9.696, 1.158, 8.192], [5.078, 9.391, 5.21], [7.389, 2.533, 17.968], [6.059, 4.264, 11.442], [1.77, 10.483, 5.871], [5.759, 2.565, 7.66], [4.642, 7.694, 19.009], [4.669, 2.544, 23.194], [0.669, 9.548, 21.606], [7.735, 7.228, 15.55], [5.709, 10.112, 17.476], [0.857, 9.755, 19.416], [7.335, 7.794, 22.091], [6.614, 8.871, 12.815], [4.672, 6.043, 23.193], [3.526, 0.795, 23.616], [7.952, 9.172, 18.467], [5.968, 7.792, 23.564], [7.101, 4.332, 19.978], [0.671, 6.046, 21.606], [5.92, 9.546, 21.607], [4.71, 4.12, 19.158], [0.716, 4.294, 23.56], [8.445, 2.544, 21.802], [8.448, 6.044, 21.8], [8.19, 4.699, 17.801], [9.312, 6.455, 17.921], [1.089, 1.598, 13.683], [0.648, 8.661, 17.77], [2.892, 7.84, 18.123], [6.286, 6.786, 13.397], [3.357, 0.617, 15.051], [8.776, 4.294, 23.614], [6.163, 9.371, 19.392], [5.917, 2.545, 21.607], [3.528, 7.795, 23.615], [6.947, 7.627, 20.067], [8.747, 10.156, 16.303], [0.666, 2.543, 21.603], [9.921, 2.543, 23.19], [3.525, 4.295, 23.618], [9.958, 0.656, 18.979], [5.967, 4.293, 23.563], [9.924, 9.543, 23.194], [9.624, 4.26, 19.175], [9.92, 6.043, 23.191], [0.719, 0.795, 23.563], [7.784, 5.608, 14.432], [2.084, 4.294, 22.09], [3.198, 9.545, 21.804], [1.328, 9.302, 15.758], [5.92, 6.044, 21.606], [5.175, 8.362, 14.47], [7.156, 0.725, 19.894], [6.563, 5.804, 17.792], [8.778, 0.796, 23.618], [4.671, 9.544, 23.192], [7.334, 0.794, 22.092], [2.12, 6.08, 17.884], [1.992, 2.038, 15.94], [4.887, 9.978, 15.695], [8.187, 4.357, 15.86], [3.195, 2.545, 21.805], [3.198, 6.043, 21.804], [6.054, 2.597, 19.497], [5.968, 0.796, 23.565], [2.084, 0.794, 22.088], [5.76, 5.983, 19.513], [3.222, 8.658, 16.302], [8.446, 9.545, 21.81], [2.086, 7.794, 22.089], [1.723, 7.871, 19.943], [8.777, 7.791, 23.617], [0.718, 7.796, 23.562], [7.334, 4.294, 22.089], [3.378, 1.828, 17.604], [8.253, 0.586, 17.888], [8.917, 8.129, 16.778], [9.502, 5.741, 13.576], [0.355, 2.666, 19.426], [0.6, 7.305, 13.488], [1.958, 6.176, 14.661], [1.974, 1.063, 19.907], [2.761, 0.197, 12.903], [2.788, 9.872, 18.556], [4.673, 0.937, 19.685], [10.395, 3.205, 12.636], [0.845, 0.571, 16.363], [10.378, 7.977, 15.402], [3.178, 3.936, 15.681], [1.414, 9.278, 13.798], [0.442, 5.966, 19.342], [2.939, 4.153, 17.974], [1.82, 4.256, 19.901], [6.017, 7.989, 13.582], [0.619, 2.771, 13.532], [1.16, 3.048, 17.456], [9.345, 4.89, 11.618], [9.974, 7.426, 11.681]]}, "notes_on_the_results": {"known_limit": "Where our DFT code holds a lanthanide's 4f shell in the core, it uses pslibrary's PAW files with an added f projector. That projector was set by agreement with VASP, so a repeat in VASP isn't wholly independent. "}, "run_times": ["melt and quench of 2 cells with the learned potential PET-MAD, 64 runs (165 atoms): 2,733 to 6,020 s each on 4 vCPUs (AMD EPYC).", "r²SCAN relaxation in our DFT code, 126 runs (165 atoms): 150 to 1,183 s each on 16 vCPUs (AMD EPYC, Intel Xeon).", "HSE06 single point in our DFT code, 4 runs (165 atoms): 540 to 1,807 s each on 16 vCPUs (AMD EPYC, Intel Xeon)."]}